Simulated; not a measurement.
{"formula": "Sc3Ru3GeP2", "space_group": "P-62m", "property": "orbital make-up of the electronic states", "method": {"name": "r²SCAN, with Löwdin's projections of the states", "program": "our DFT code", "known_error": "In our tests on 61 crystals, our DFT code and VASP agreed within 0.05 eV on a centre and 1 point on a share nine times in ten, but another choice of orbitals often changes a share by 10 to 60% of itself, and typically moves a centre by 0.1 eV, or by 0.3 for an early metal's d and 0.7 for a metal's p."}, "notes": ["Our DFT code projects the states on free atoms' orbitals, made orthogonal by Löwdin's method, and our own script averages over energy, so counts and shares are approximate.", "A shell's centre is the mean energy of the middle 80% of its filled states, over all its element's atoms, and its marks are the means around their 10% and 90% points. Its count includes its share of the bonds, so a formally empty shell has one too.", "Energies are from the Fermi level, and states are counted down to −12 eV, or −17 for Sc 3d, Ge 4s, Ge 4p and P 3p. A shell may have gaps between its marks, so its centre is a mean and needn't be a level. Weight in a distant band can pull a mark far out, and the centre too.", "Densities of states are of both spins, and are converged to about 5%, except beside narrow peaks and in dips. Those at the Fermi level are averaged over about 0.1 eV, so beside a steep edge they take in its tail.", "The rest of the states lies in shells that aren't named, such as most elements' outer s, or in no orbital, as between the atoms. Most metals' empty p shells aren't projected on, so their neighbours' counts and shares take in part of that weight.", "The d shell of Sc is wide enough to take in part of the neighbours' states, so its weight in the filled states and at the Fermi level can be too high."], "values": {"filled_shells": {"Sc 3d": {"electrons_per_atom": 1.9, "centre_eV": -2.68, "lower_mark_eV": -7.2, "upper_mark_eV": -0.8}, "Ru 4d": {"electrons_per_atom": 7.5, "centre_eV": -2.49, "lower_mark_eV": -5.0, "upper_mark_eV": -0.9}, "Ge 4s": {"electrons_per_atom": 1.3, "centre_eV": -9.99, "lower_mark_eV": -10.4, "upper_mark_eV": -6.3}, "Ge 4p": {"electrons_per_atom": 2.8, "centre_eV": -4.12, "lower_mark_eV": -5.8, "upper_mark_eV": -1.6}, "P 3p": {"electrons_per_atom": 3.9, "centre_eV": -4.15, "lower_mark_eV": -5.7, "upper_mark_eV": -1.4}}, "states_at_the_fermi_level_per_eV_per_atom": 0.27, "mean_states_per_eV_per_atom_in_ranges_from_the_fermi_level": {"−1.5 to 0 eV": 0.66, "−0.3 to 0 eV": 0.34, "0 to 0.3 eV": 0.28, "0 to 1.5 eV": 0.52}, "shares_at_the_fermi_level_percent": {"Ru 4d": 62, "Sc 3d": 20, "Ge 4p": 5, "P 3p": 5, "Ge 4s": 1, "the rest": 7}, "states_at_the_fermi_level_per_eV_per_atom_of_its_element": {"Sc 3d": 0.16, "Ru 4d": 0.51, "Ge 4s": 0.031, "Ge 4p": 0.13, "P 3p": 0.063}}, "structure": {"cell": {"a": 6.602, "c": 3.665}, "sites": [["Sc", "3f", 0.4151, 0, 0], ["Ru", "3g", 0.7476, 0, 0.5], ["Ge", "1a", 0, 0, 0], ["P", "2d", "1/3", "2/3", 0.5]], "relaxed_in": "r²SCAN", "starting_structure": "a calculated one from the Open Quantum Materials Database"}, "ground_state": {"method": "r²SCAN", "program": "our DFT code", "energy_above_hull_meV_per_atom": 0, "magnetic_order": "none"}, "notes_on_the_results": {"notes": ["Within 1.5 eV of the Fermi level the density of states, per eV and atom and averaged over about 0.1 eV, is highest (1.13) at −1.10 eV. It stays above half of that from −2.73 to −0.73 eV, which reaches beyond those 1.5 eV. Within 1.5 eV of the Fermi level it is lowest (0.26) at −0.40 eV."]}, "run_times": {"this_property": ["Our DFT code, r²SCAN single point with density of states (9 atoms, 360 k-points, 2,592-point k-mesh for the density of states): 21 s on 16 vCPUs (AMD EPYC)."]}}